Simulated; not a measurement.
{"formula": "TiTe5", "space_group": "Cm", "property": "relaxed structure and formation energy", "method": {"name": "r²SCAN+rVV10", "program": "dft", "known_error": "On layered crystals in our tests, it missed measured formation enthalpies by 0.08 eV per atom and volumes by 1.9% on average. Its competing phases and elements may have used any of our builds. Put on one zero, their energies agreed within 0.13 meV per atom in nine of ten, but about one magnetic run in fifty ended in another state."}, "notes": ["A learned potential took the relaxation's first steps, and DFT finished it. No distortion of lower symmetry was looked for, except any that an order of spins or orbitals brings, so the crystal may be unstable against one.", "The hull is built from a list of measured and predicted phases of these elements, in the same method. Most of those were relaxed by a learned potential and then loosely by DFT, which in a few left the potential's cell as it was.", "In our tests the cohesive energies of 22 transition metals missed by 0.4 eV per atom on average, and a compound carries its elements' errors in proportion.", "A label such as Te1 counts that element's sites, in the structure's order.", "The formation energy is relative to ω-Ti (lower in r²SCAN+rVV10 than its usual form) and trigonal Te.", "With spin–orbit coupling a gap in r²SCAN+rVV10 is usually too narrow, so it needn't be nearer the real one than the gap without."], "caution": "Some of these results are doubtful; see the notes after them.", "values": {"formation_energy_eV_per_atom": -0.373, "energy_above_hull_meV_per_atom": 42, "cohesive_energy_eV_per_atom": 3.28, "band_gap_eV": 0.19, "gap_is_direct": false, "least_direct_gap_eV": 0.48, "density_g_per_cm3": 6.16, "volume_Å3_per_atom": 30.79, "magnetic_order": "none", "formation_energy_with_spin_orbit_eV_per_atom": -0.368, "band_gap_with_spin_orbit_eV": 0.0, "states_at_fermi_level_with_spin_orbit_per_eV_per_atom": 0.008, "dimensions_of_bonding": 2, "is_polar": true, "nearest_neighbours_Å": {"Ti–Te": 2.84, "Te–Te": 2.85}, "neighbours": {"Ti": "8 Te at 2.84 to 2.97 Å", "Te1": "1 Ti at 2.85 Å and 4 Te (2 at 2.94 and 2 at 3.09 Å)", "Te2": "2 Ti at 2.90 Å and 2 Te at 3.09 Å", "Te3": "3 Te (1 at 2.85 and 2 at 3.50 Å) and 2 Ti at 2.88 Å", "Te4": "2 Ti at 2.84 Å and 2 Te at 2.85 and 3.06 Å", "Te5": "5 Te (2 at 2.94, 1 at 3.06 and 2 at 3.50 Å) and 1 Ti at 2.97 Å"}, "shortest_distances_of_other_pairs_Å": {"Ti–Ti": 3.89}, "lowest_mixture_of_other_formulas": [{"formula": "TiTe2", "space_group": "P-3m1", "share_of_atoms": 0.5, "formation_energy_eV_per_atom": -0.83, "structure_is_from": "the Materials Project"}, {"formula": "Te", "share_of_atoms": 0.5}], "energy_above_that_mixture_meV_per_atom": 42}, "structure": {"cell": {"a": 13.755, "b": 3.887, "c": 8.716, "beta": 127.55}, "sites": [["Ti", "2a", 0, 0, 0], ["Te", "2a", 0.0513, 0, 0.729], ["Te", "2a", 0.3631, 0, 0.6899], ["Te", "2a", 0.5093, 0, 0.2519], ["Te", "2a", 0.6895, 0, 0.1889], ["Te", "2a", 0.7535, 0, 0.9081]], "relaxed_in": "r²SCAN+rVV10", "before_relaxation": {"source": "a calculated one from the Alexandria database", "space_group": "Cm", "cell": {"a": 14.017, "b": 3.9, "c": 9.172, "beta": 126.78}, "sites": [["Ti", "2a", 0, 0, 0], ["Te", "2a", 0.0593, 0, 0.7513], ["Te", "2a", 0.3706, 0, 0.7074], ["Te", "2a", 0.5031, 0, 0.2341], ["Te", "2a", 0.6857, 0, 0.1851], ["Te", "2a", 0.7586, 0, 0.9232]]}}, "notes_on_the_results": {"notes": ["The values with spin–orbit coupling rest on a further run, with no atom moved. All the others leave it out. The states at the Fermi level that it has with the coupling are averaged over about 0.1 eV, and the mesh of k-points doesn't resolve so few.", "With a gap as narrow as this crystal's, r²SCAN+rVV10 can put the wrong valley lowest, as it does in Ge.", "Through its 8 Te, Ti shares faces with 2 Ti.", "The strongest bonds, judged by their lengths, form layers, and the shortest contact between those is Te–Te at 3.98 Å.", "Another structure of this formula, one built by analogy with a form of HfTe₅, in space group Cmcm, lies 37 meV per atom below the crystal. That structure has a formation energy of −0.410 eV per atom and 32.1 Å³ per atom, and is listed with 12 atoms in its primitive cell. On its own mesh of k-points, that structure's gap is zero in r²SCAN+rVV10.", "No moments survive from a start with parallel spins.", "The band gap is indirect, from a point near k = (0, 0.1, 0.29) to the zone-boundary point k = (1, 0, 0). The least direct gap lies at a point near k = (0.01, 0.1, −0.2). Here k is in the reciprocal axes of the conventional cell.", "With spin–orbit coupling any gap is at most 0.03 eV.", "In r²SCAN+rVV10, a gap as narrow as this crystal's is often half the real one, or less."]}, "run_times": {"relaxation_and_ground_state": ["The learned potential PET-MAD, first guess at the structure, which DFT may not use (6 atoms): 12 s on 4 vCPUs (AMD EPYC).", "r²SCAN+rVV10 single point, 5 runs (6 atoms): from 9 s (81 k-points, light settings) to 26 s (288 k-points) on 4 vCPUs (AMD EPYC), summing to 71 s.", "r²SCAN+rVV10 relaxation, 2 runs (6 atoms): 22 s (108 k-points, 11 steps) and 28 s (225 k-points, 8 steps) on 16 vCPUs (AMD EPYC).", "r²SCAN+rVV10 single point with band energies (6 atoms, 135 k-points, bands at 184 k-points): 21 s on 16 vCPUs (AMD EPYC).", "r²SCAN+rVV10 single point with band energies, 3 runs (6 atoms, 135 k-points): from 14 s (bands at 21 k-points) to 19 s (bands at 40 k-points) on 4 vCPUs (AMD EPYC), summing to 50 s.", "r²SCAN+rVV10+SOC single point with band energies, 2 runs (6 atoms, 81 k-points): 12 s (with a search for the band edges over many further k-points) and 17 s (bands at 13 k-points) on 16 vCPUs (AMD EPYC).", "r²SCAN+rVV10+SOC single point with density of states (6 atoms, 120 k-points, 960-point k-mesh for the density of states): 1.9 min on 16 vCPUs (AMD EPYC).", "Together these used 66 vCPU-minutes."]}}